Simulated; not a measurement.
{"title": "On amorphous SiO₂ with 1.4 free OH per nm², one Si atom takes 2 SCH₃", "sort": "removal by an acid", "process": "A model of a step in thermal atomic layer etching. Materials and reagents are varied systematically, so this pair needn't be a known or workable etch.", "surface": "amorphous SiO₂ with 1.4 free OH per nm². The reacting atom is one of the top Si atoms, chosen for its low coordination. It starts with 4 O as neighbours.", "notation": "Each energy is that of its equation's right side less the left, so it's negative where energy is released. What isn't in square brackets is a gas.", "series": [{"series": "On oxides, a metal atom takes 2 SCH₃", "what_changes": "the surface", "here": "amorphous SiO₂ with 1.4 free OH per nm²"}, {"series": "On amorphous SiO₂ with 1.4 free OH per nm², one Si atom takes 2 of an anionic ligand", "what_changes": "the ligand", "here": "SCH₃"}, {"series": "On amorphous SiO₂ with 1.4 free OH per nm², one Si atom takes one SCH₃ after another", "what_changes": "their number", "here": 2}], "method": {"slab": "The slab was cut from a glass that the learned potential PET-MAD-S 1.6 quenched from the melt, and that r²SCAN+rVV10 relaxed to zero stress. Its lower part is held, and the cut bonds there are capped with H or OH. That potential chose which silanols to condense, and annealed the top, and r²SCAN+rVV10 then chose among several forms. For this record DFT relaxed all but the 34 held atoms of the slab's 95 (Si₂₉H₈O₅₈), in a periodic cell of 12.05 by 12.04 Å at 91° (1.45 nm²) that is 30 Å high.", "dft": "Plane-wave PAW DFT in our DFT code, with a cutoff of 570 eV (around which the plane waves fade out), the Γ point alone, Gaussian smearing of 0.02 eV and a dipole correction. Each gas is one molecule in a box, at the same cutoff. Structures were converged on r²SCAN+rVV10's own forces, to 0.03 eV/Å unless a doubt says otherwise, by our optimiser, in which a learned potential only chooses the next point. Each energy is then a single point with a search for lower electronic states, magnetic ones included. The values in HSE06-D3(BJ), rev-vdW-DF2, RPBE and ωB97M-V are such single points on r²SCAN+rVV10's structures, and not those methods' own minima or saddles. RPBE has no dispersion term, so can put a state that dispersion binds, as it does a large adsorbed molecule, far too high.", "search": "Each changed surface was searched with the potential PET-MAD-S 1.6, learned from r²SCAN without spin, with D3(BJ) added, in 480 relaxations from random starts, short hot dynamics, ligands placed anew, hops of anions and hops of protons. Only forms in which every ligand is whole and bonded to the reacting atom, and no other metal atom has moved by over 1.6 Å, were counted. None was counted in which a bridge between two other Si has opened. Those counts include a deeper search, from new starts and with more moves of anions, for the surface with 1 SCH₃ on its Si atom and 1 H on its O atoms and the surface with 2 SCH₃ on its Si atom and 2 H on its O atoms. More starts were then made from these states' forms and their relatives' (with other ligands, or more or fewer, on this slab or a like one), and most were first relaxed and ranked with a second learned potential. Such a start led DFT to the given form of [the surface with 2 SCH₃ on its Si atom and 2 H on its O atoms]. This record's counts and times leave out that ranking, and the starts that weren't kept. Molecules' shapes and spins were searched with the learned potential OrbMol-v2. DFT relaxed the lowest one or few of each, and its own lowest is given. A lower form may exist."}, "known_errors": ["This sort missed our check against whether acetylacetone etches oxide powders continuously, a little or not at all, which tests only an order. Over 9 cases, the energy of an atom's whole removal from one flat face in r²SCAN+rVV10 put 7 of 20 like pairs (35%) in the measured order, where the mark was 75% and chance gives 50%. So these energies alone don't tell which oxides an acid etches. No other acid was tested. Split afterwards, 4 of 6 pairs of one valence were right, but only 3 of the other 14. The likely reason is that these energies lack the entropy of the gas that is used up, and so favour a metal that takes more ligands.", "A search with twice the effort and another seed led DFT to a form of one of the changed surfaces over 0.1 eV lower in 11 of 46 repeated cases (by up to 1.33 eV). Those repeats were made without any deeper search. On halides, slabs with 1.5 to 2.1 times the atoms changed 12 cases' energies by 0.076 eV on average (2.1% of their mean size), and by at most 0.22. VASP, on the same structures and where it found the same total moments, changed 26 cases' energies by 0.035 eV on average (1.3% of their mean size), and by at most 0.18. A finer k-mesh changed 24 cases' energies by 0.007 eV on average (0.2% of their mean size), and by at most 0.08.", "With two or more ligands on the atom, one search alone can miss a far lower form. ", "Molecules and crystals passed our check of the changes between like cases, against measured or tabulated enthalpies, which include the vibrations that these energies lack. r²SCAN+rVV10's mean errors, with their shares of the enthalpies' mean size, were 0.17 eV (5%) for 19 sublimations of halides, 0.10 eV (9%) for 13 gaseous dimers and adducts, 0.31 eV (33%) for 9 gas reactions that each exchange two to four F for Cl (half of it from InF₃ alone) and 0.33 eV (35%) for 4 reactions that form gaseous acetylacetonates. In the first two groups its values mostly lie above the enthalpies. On r²SCAN+rVV10's structures the four shares were 4, 8, 50 and 52% in HSE06-D3(BJ); 11, 10, 39 and 46% in rev-vdW-DF2; 43, 42, 41 and 53% in RPBE; 4, 5, 35 and 24% in ωB97M-V.", "Energies are electronic ones, extrapolated to no smearing, with no zero-point, thermal or entropy terms and no spin–orbit coupling. They hold for this slab and coverage, and the slab's size wasn't varied for this case.", "These are differences between minima. No barrier was calculated, nor any decomposition of the ligands, and each gas is the one written molecule, though some would condense or form larger ones."], "doubts": ["This is one patch of 1.5 nm² of one glass, whose sites differ from each other and from other patches'. It has strained small rings, and hollows about 5 Å deep. Its two silanols are a vicinal pair, with no hydrogen bond. One top Si is strongly flattened, and may be unusually reactive.", "The reacting Si is in a strained three-membered ring, so it's probably more reactive than most of a silica surface."], "values": [{"quantity": "energy to take up the last ligand from its acid", "definition": "[the surface with 1 SCH₃ on its Si atom and 1 H on its O atoms] + CH₃SH → [the surface with 2 SCH₃ on its Si atom and 2 H on its O atoms]", "eV": {"r²SCAN+rVV10": -0.45, "HSE06-D3(BJ)": -0.52, "rev-vdW-DF2": -0.43, "RPBE": 0.06, "ωB97M-V": -0.39}, "agreement": "The 4 methods with dispersion agree on the sign, and span 0.13 eV, or 29% of r²SCAN+rVV10's value. RPBE, without dispersion, has the opposite sign to r²SCAN+rVV10."}], "notes": ["In the search for the surface with 1 SCH₃ on its Si atom and 1 H on its O atoms, the learned potential met a form 0.16 eV below its own lowest, in which a ligand was no longer bonded to the reacting atom, and which DFT didn't calculate. That form was passed over, so the state may be metastable.", "In the search for the surface with 2 SCH₃ on its Si atom and 2 H on its O atoms, the learned potential met a form 0.85 eV below the given one, in which a bridge between two other Si had opened, and which DFT didn't calculate. That form was passed over, so the state may be metastable.", "With 2 SCH₃, 1 of the surface's own O has changed site. That state's energy includes this, on which the methods can differ much."], "states": {"about": "All of these are r²SCAN+rVV10's, unless a key names another method. An atom's number is its place in the cell, and a bonded neighbour is any atom within about 1.3 times the sum of the covalent radii. A slab's gap and edges are those of the whole thin slab at its k-points, surface states and underside included, so they aren't the material's own. The dipole is the whole cell's, and is positive where its positive end is on top. Numbers differ from state to state. Positions are those of the reacting atom, its ligands and their bonded neighbours, or of the atoms around a vacancy, with the vacuum along +z.", "each": [{"state": "the starting surface", "formula": "Si₂₉H₈O₅₈", "bonded_neighbours_Å": {"Si79": "O94 1.62, O70 1.62, O68 1.65, O80 1.67"}, "bonds_that_tie_it_to_the_surface_Å": {"Si79": [1.62, 1.65, 1.67]}, "bader_charges_e": {"Si79": 3.34}, "gap_eV": {"r²SCAN+rVV10": 5.78, "HSE06-D3(BJ)": 6.88}, "band_edges_from_the_vacuum_eV": {"r²SCAN+rVV10": {"highest_filled": -7.85, "lowest_empty": -2.07}, "HSE06-D3(BJ)": {"highest_filled": -8.77, "lowest_empty": -1.89}}, "dipole_e_Å": -0.31, "positions_Å": "O68 11.74 6.12 13.35; O70 9.80 6.16 15.10; Si79 11.40 6.35 14.95; O80 12.15 7.78 15.38; O94 12.05 5.18 15.87"}, {"state": "the surface with 1 SCH₃ on its Si atom and 1 H on its O atoms", "formula": "Si₂₉CH₁₂SO₅₈", "other_starts_relaxed_by_dft_lie_higher_by_eV": [0.0, 0.09, 0.16, 0.22, 0.28, 0.33], "bonded_neighbours_Å": {"Si79": "O70 1.62, O94 1.63, O68 1.65, S96 2.12", "H101": "O80 0.96"}, "bonds_that_tie_it_to_the_surface_Å": {"Si79": [1.62, 1.65]}, "ligands'_bonds_to_metal_atoms_Å": ["SCH₃: S96–Si79 2.12"], "rise_from_its_starting_place_Å": -0.27, "bader_charges_e": {"Si79": 3.22, "S96": -0.8, "sum over the ligands": -0.71}, "gap_eV": {"r²SCAN+rVV10": 4.55, "HSE06-D3(BJ)": 5.35}, "dipole_e_Å": -0.45}, {"state": "the surface with 2 SCH₃ on its Si atom and 2 H on its O atoms", "formula": "Si₂₉C₂H₁₆S₂O₅₈", "other_starts_relaxed_by_dft_lie_higher_by_eV": [0.23, 0.3, 0.32, 0.38], "bonded_neighbours_Å": {"Si79": "O70 1.60, O68 1.63, S98 2.13, S103 2.16", "H96": "O94 0.99", "H97": "O94 0.97"}, "bonds_that_tie_it_to_the_surface_Å": {"Si79": [1.6, 1.63]}, "ligands'_bonds_to_metal_atoms_Å": ["SCH₃: S98–Si79 2.13", "SCH₃: S103–Si79 2.16"], "rise_from_its_starting_place_Å": -0.13, "bader_charges_e": {"Si79": 3.08, "S98": -0.77, "S103": -0.74, "sum over the ligands": -1.34}, "gap_eV": {"r²SCAN+rVV10": 4.98, "HSE06-D3(BJ)": 5.68}, "band_edges_from_the_vacuum_eV": {"r²SCAN+rVV10": {"highest_filled": -6.37, "lowest_empty": -1.39}, "HSE06-D3(BJ)": {"highest_filled": -6.93, "lowest_empty": -1.25}}, "dipole_e_Å": 0.17, "positions_Å": "O68 11.75 5.87 13.55; O70 9.61 4.73 14.58; Si79 11.16 5.04 14.82; O94 10.35 0.62 15.96; H96 10.77 1.52 16.01; H97 11.05 -0.04 15.91; S98 11.37 6.12 16.64; C99 10.20 5.17 17.67; H100 9.18 5.50 17.47; H101 10.30 4.10 17.47; H102 10.47 5.37 18.70; S103 12.14 3.15 15.15; C104 13.67 3.65 16.01; H105 14.24 2.74 16.15; H106 14.24 4.33 15.38; H107 13.45 4.12 16.96"}, {"state": "CH₃SH", "formula": "CH₄S", "bonded_neighbours_Å": {"H1": "S2 1.34"}, "bader_charges_e": {"H1": -0.06, "S2": 0.02}}]}, "run_times": ["r²SCAN+rVV10 relaxation in our DFT code, with the learned potential PET-MAD choosing the steps, 13 runs (95 to 107 atoms): 50 to 161 s each on 16 vCPUs (AMD EPYC, AMD EPYC 9755, Intel Xeon, Intel Xeon 6975P-C).", "r²SCAN+rVV10 single point in our DFT code, with a search for lower electronic states, 13 runs (95 to 107 atoms): 49 to 211 s each on 16 vCPUs (AMD EPYC, AMD EPYC 9755, Intel Xeon).", "search for low forms with the learned potential PET-MAD and D3(BJ), 7 runs (95 to 107 atoms): 1,716 to 6,068 s each on 16 vCPUs (AMD EPYC).", "rev-vdW-DF2 single point in our DFT code, with a search for lower electronic states, 3 runs (95 to 107 atoms): 40 to 89 s each on 16 vCPUs (AMD EPYC, AMD EPYC 9755).", "RPBE single point in our DFT code, with a search for lower electronic states, 3 runs (95 to 107 atoms): 25 to 50 s each on 16 vCPUs (AMD EPYC, AMD EPYC 9755).", "HSE06-D3(BJ) single point in our DFT code, with a search for lower electronic states (95 atoms): 17 s on one H200.", "ωB97M-V single point in our DFT code, with a search for lower electronic states (95 atoms): 24 s on one H200.", "HSE06-D3(BJ) single point in our DFT code, with a search for lower electronic states, 2 runs (101 to 107 atoms): 14 to 17 s each on one H100.", "ωB97M-V single point in our DFT code, with a search for lower electronic states, 2 runs (101 to 107 atoms): 28 to 35 s each on one H100.", "search for a molecule's low forms with the learned potential OrbMol-v2 (6 atoms): 11 s on 8 vCPUs (AMD EPYC).", "r²SCAN+rVV10 relaxation of a molecule in our DFT code, with the learned potential OrbMol-v2 choosing the steps (6 atoms): 18 s on 16 vCPUs (AMD EPYC).", "r²SCAN+rVV10 single point of a molecule in our DFT code, with a search for lower electronic states (6 atoms): 41 s on 8 vCPUs (AMD EPYC).", "rev-vdW-DF2 single point of a molecule in our DFT code, with a search for lower electronic states (6 atoms): 25 s on 8 vCPUs (AMD EPYC).", "RPBE single point of a molecule in our DFT code, with a search for lower electronic states (6 atoms): 13 s on 8 vCPUs (AMD EPYC).", "HSE06-D3(BJ) single point of a molecule in our DFT code, with a search for lower electronic states (6 atoms): 25 s on 8 vCPUs (AMD EPYC).", "ωB97M-V single point of a molecule in our DFT code, with a search for lower electronic states (6 atoms): 85 s on 8 vCPUs (AMD EPYC)."]}